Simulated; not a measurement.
{"formula": "MnRu5Al6", "space_group": "Cmmm", "property": "relaxed structure and formation energy", "method": {"name": "r²SCAN", "program": "dft", "known_error": "On magnetic metals in our tests, it missed measured formation enthalpies by 0.08 eV per atom and volumes by 2% on average. Its competing phases and elements may have used one too. Put on one zero, their energies agreed within 0.13 meV per atom in nine of ten, but about one magnetic run in fifty ended in another state."}, "notes": ["A learned potential took the relaxation's first steps, and DFT finished it. No distortion of lower symmetry was looked for, except any that an order of spins or orbitals brings, so the crystal may be unstable against one.", "The hull is built from a list of measured and predicted phases of these elements, in the same method. Most of those were relaxed by a learned potential and then loosely by DFT, which in a few left the potential's cell as it was.", "In our tests the cohesive energies of 22 transition metals missed by 0.4 eV per atom on average, and a compound carries its elements' errors in proportion.", "The states at the Fermi level are averaged over about 0.1 eV.", "A label such as Ru1 counts that element's sites, in the structure's order.", "The formation energy is relative to antiferromagnetic δ-Mn (lower in r²SCAN than its usual form), hcp Ru and fcc Al.", "r²SCAN can give a metal moments that are too large, or that the real one lacks, and can choose the wrong order."], "structure": {"cell": {"a": 4.204, "b": 12.682, "c": 6.03}, "sites": [["Mn", "2a", 0, 0, 0], ["Ru", "2d", 0, 0, 0.5], ["Ru", "4i", 0, 0.3418, 0], ["Ru", "4j", 0, 0.3353, 0.5], ["Al", "4l", 0, 0.5, 0.2652], ["Al", "8n", 0, 0.1726, 0.2564]], "relaxed_in": "r²SCAN", "before_relaxation": {"source": "a calculated one from the Alexandria database", "space_group": "Cmmm", "cell": {"a": 4.228, "b": 12.749, "c": 6.067}, "sites": [["Mn", "2a", 0, 0, 0], ["Ru", "2d", 0, 0, 0.5], ["Ru", "4i", 0, 0.3416, 0], ["Ru", "4j", 0, 0.3352, 0.5], ["Al", "4l", 0, 0.5, 0.2623], ["Al", "8n", 0, 0.1719, 0.2549]]}}, "values": {"formation_energy_eV_per_atom": -0.716, "energy_above_hull_meV_per_atom": 14, "cohesive_energy_eV_per_atom": 5.4, "band_gap_eV": 0.0, "states_at_fermi_level_per_eV_per_atom": 0.4, "unenhanced_sommerfeld_coefficient_mJ_per_K2_per_mol_of_atoms": 0.95, "density_g_per_cm3": 7.46, "volume_Å3_per_atom": 13.39, "magnetic_order": "antiferromagnetic", "kind_of_order_is_decided_in_this_method": true, "net_moment_μB_per_formula_unit": 0.0, "dimensions_of_bonding": 3, "is_polar": false, "nearest_neighbours_Å": {"Ru–Al": 2.52, "Mn–Al": 2.64}, "neighbours": {"Mn": "8 Al (4 at 2.64 and 4 at 2.68 Å) and 6 Ru (4 at 2.91 and 2 at 3.01 Å)", "Ru1": "8 Al (4 at 2.53 and 4 at 2.64 Å), 4 Ru at 2.96 Å and 2 Mn at 3.01 Å", "Ru2": "8 Al (2 at 2.57, 4 at 2.62 and 2 at 2.64 Å), 2 Mn at 2.91 Å and 4 Ru (2 at 3.02 and 2 at 3.14 Å)", "Ru3": "8 Al (2 at 2.52, 2 at 2.53 and 4 at 2.57 Å) and 6 Ru (2 at 2.96 and 4 at 3.02 Å)", "Al1": "6 Ru (2 at 2.52, 2 at 2.53 and 2 at 2.57 Å), 2 Mn at 2.64 Å and 5 Al (1 at 2.83 and 4 at 3.04 Å)", "Al2": "7 Ru at 2.53 to 2.64 Å, 1 Mn at 2.68 Å and 6 Al at 2.88 to 3.09 Å"}, "lowest_mixture_of_other_formulas": [{"formula": "MnRu3Al4", "space_group": "I4/mmm", "share_of_atoms": 0.667, "formation_energy_eV_per_atom": -0.698, "structure_is_from": "Alexandria"}, {"formula": "RuAl", "space_group": "Pm-3m", "share_of_atoms": 0.333, "formation_energy_eV_per_atom": -0.712, "structure_is_from": "the Materials Project"}], "energy_above_that_mixture_meV_per_atom": -14}, "notes_on_the_results": {"notes": ["The crystal lies 14 meV per atom above another structure of this formula, one built by analogy with a form of FeRu₅Al₆, in space group Immm. That structure has a formation energy of −0.730 eV per atom and 13.4 Å³ per atom, and is listed with 12 atoms in its primitive cell. On its own mesh of k-points, that structure's gap is zero in r²SCAN.", "The relaxed crystal is itself among the listed phases, one from Alexandria."]}, "run_times": {"relaxation_and_ground_state": ["The learned potential PET-OMat, first guess at the structure, which DFT may not use (12 atoms): 9 s on 4 vCPUs (AMD EPYC).", "r²SCAN single point (12 atoms, 72 k-points, spin-polarised): 15 s on 4 vCPUs (AMD EPYC).", "r²SCAN single point, 11 runs (spin-polarised): from 10 s (12 atoms, 320 k-points, light settings) to 39 s (24 atoms, 288 k-points) on 16 vCPUs (AMD EPYC), summing to 3.6 min.", "r²SCAN relaxation, 4 runs (spin-polarised): from 14 s (12 atoms, 216 k-points, 4 steps) to 50 s (24 atoms, 288 k-points, 4 steps) on 16 vCPUs (AMD EPYC), summing to 2.0 min.", "r²SCAN single point with band energies (24 atoms, 288 k-points, bands at 150 k-points, spin-polarised): 61 s on 16 vCPUs (AMD EPYC).", "Together these used 1.8 vCPU-hours."]}}